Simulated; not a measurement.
{"step": "Co(tmeda)Cl2* → Co(tmeda)Cl* + Cl*", "abbreviations": {"tmeda": "tetramethylethylenediamine, C6H16N2"}, "face": "CoSi₂(110)", "about": "Part of a network of reactions for the thermal atomic layer deposition of CoSi2 on itself. The slab was cut from the crystal at rev-vdW-DF2's lattice (a = 5.349 Å), and is 7.6 Å thick, with its lowest 60% of atoms held and Co and Si outermost. In rev-vdW-DF2 its surface energy is 16% above that of the lowest face that was tried, (111), at chemical potentials midway between those of the film's equilibria with its two neighbouring solids. In rev-vdW-DF2's tests of this slab with Cl, CO and an adatom, a finer k-mesh than the energies' moved an energy of adsorption by up to 0.03 eV (1.8%), a wider cell (where the site was the same) by 0.02 eV (1.3%), and more held layers by 0.03 eV (1.8%), where the percentages are of those energies' mean size.", "method": "Plane-wave PAW DFT in our DFT code. rev-vdW-DF2 made the structures and vibrations, from starts that learned potentials proposed, and r²SCAN+rVV10, optB88-vdW and RPBE are single points on those structures. optB88-vdW is close kin to rev-vdW-DF2, so their agreement shows little, and RPBE has no dispersion, so it binds large fragments too weakly. A star marks what is adsorbed. Each fragment is alone in its cell on a clean face, where a film that grows is crowded and rough. Energies are electronic, with no zero-point energy unless they say so. The slab is Co40Si80, with its lowest 72 atoms held, in a cell of 1.62 nm² by 27.5 Å, with a dipole correction. Its k-mesh is 2×2 shifted for structures and 2×2 shifted for energies, which are extrapolated from a Gaussian smearing of 0.2 eV. Each energy had a search for lower electronic states. rev-vdW-DF2's also tested for a magnet, and the other methods have spin only where it found one. Wavenumbers are with the slab held still, so by the reduced mass the stretch of a bond to one of its atoms is too low, by up to about half where that atom is much the lighter. Reactants and products are each at their lowest found, and apart, from runs that aren't among those timed here. For a metal complex that any cycle doses, a whole silane, H2, O2, O3 and N2O, that is only among the forms in which it lands from the gas. Free molecules and solids were relaxed in rev-vdW-DF2 too, in cells and meshes of their own, and each method has one cutoff for them and the slab. Atoms count as bonded within 1.22 times the sum of their covalent radii plus 0.1 Å, and hollows of different stacking aren't told apart.", "search": "The learned potential PET-MAD began 18 scans and 40 guesses with the bonds half made, and refined the lowest, which it also tried at 24 other places. Another learned potential climbed from 32 copies of the lowest tops. DFT tried 3 of the lowest paths, and a lower one may exist. Moves between sites and conformers are taken to be faster than the step. One calculator jumped between all these structures, which is the likely cause of any warning on its trajectory's energy.", "known_errors": ["Against 15 barriers of small molecules on Ru, Rh, Ir and NiAl, derived from measurements (three are those of functionals that match molecular beams, one of them RPBE), the mean absolute error was 0.41 eV (46% of the mean size) in rev-vdW-DF2, 0.50 (55%) in r²SCAN+rVV10, 0.35 (39%) in optB88-vdW and 0.16 (18%) in RPBE. On average rev-vdW-DF2 put the 7 from the gas 0.56 eV (77%) too low, the 5 splittings on the surface 0.29 eV (31%) too low and the 3 recombinations 0.28 eV (22%) too high. In rev-vdW-DF2, 29 differences between them of over 0.2 eV (0.87 on average) were 58% off, and 86% had the right sign. So rev-vdW-DF2 missed our pass mark (0.2 eV and 25%, with differences under 50% off and 85% right in sign). RPBE met it. Trends between faces are barely tested. No measured case had a halogen, a precursor or a large ligand, or was on Mo or a silicide.", "In all 26 whole reactions that were checked against tabulated enthalpies (of metal halides, carbonyls and RuO₄), all four methods put the way from the gaseous precursor to the film too far uphill, by a mean 1.6 to 1.9 eV a molecule (47% to 57% of the mean size). Their spread doesn't show this error, and how it's shared among the steps is unknown.", "A random 162 steps were searched again on PET-MAD alone, about three times as hard and from another seed. In rev-vdW-DF2 its top was over 0.1 eV lower (about 14% of a typical barrier) in 24, and that much higher in 11. Only 10 of the lower ones were converged saddles that lead to the products, and those were at most 0.5 eV lower.", "As a test of the program alone, VASP made r²SCAN+rVV10 single points on the same structures for 1099 steps of smaller fragments without spin. Its barriers differed from our DFT code's by a mean 0.004 eV (0.6% of their mean size), and by at most 0.03."], "outcome": "The top is a saddle that was converged on DFT's forces, with a negative curvature along its mode. DFT relaxations from its two sides gave the structures before and after it. Those could stop at 0.05 eV/Å, so either may be a shelf and no true minimum.", "top_above_the_reactants_eV": {"rev-vdW-DF2": 0.11, "r²SCAN+rVV10": -0.27, "optB88-vdW": 0.09, "RPBE": 0.04, "range": "0.38 eV, 298% of their mean size (0.38 eV without RPBE)"}, "top_above_the_free_molecule_eV": {"rev-vdW-DF2": -2.35, "r²SCAN+rVV10": -2.15, "optB88-vdW": -2.34, "RPBE": -0.03, "range": "2.32 eV, 135% of their mean size (0.20 eV without RPBE)", "signs": "too near zero to tell"}, "reaction_energy_eV": {"rev-vdW-DF2": -0.65, "r²SCAN+rVV10": -0.71, "optB88-vdW": -0.6, "RPBE": -0.85, "range": "0.25 eV, 36% of their mean size (0.11 eV without RPBE)", "signs": "agree"}, "rates": {"about": "By transition-state theory, at kT/h over the highest in free energy of the top and the two sides, with no tunnelling, diffusion or count of equivalent paths. Where two fragments meet, a constant is per site, and is to be multiplied by both coverages. The adsorbate's atoms vibrate harmonically on a rigid slab, with imaginary modes and those under 50 cm⁻¹ raised to that, which understates the entropy of what is loosely bound.", "°C": [200, 300, 400], "forward": {"rev-vdW-DF2_zero_point_change_to_the_top_eV": -0.03, "rev-vdW-DF2_prefactor_over_the_top_at_300_°C_per_s": "9.5e+12", "log10_rate_constant_per_s": {"rev-vdW-DF2": [12.1, 12.3, 12.4], "r²SCAN+rVV10": [13.0, 13.1, 13.1], "optB88-vdW": [12.2, 12.4, 12.5], "RPBE": [12.8, 12.9, 12.9], "range": [0.9, 0.8, 0.7], "range_without_RPBE": [0.9, 0.8, 0.7]}}, "backward": {"rev-vdW-DF2_zero_point_change_to_the_top_eV": -0.03, "rev-vdW-DF2_prefactor_over_the_top_at_300_°C_per_s": "9.5e+12", "log10_rate_constant_per_s": {"rev-vdW-DF2": [5.3, 6.6, 7.6], "r²SCAN+rVV10": [5.5, 6.9, 7.9], "optB88-vdW": [5.9, 7.2, 8.0], "RPBE": [3.8, 5.5, 6.6], "range": [2.1, 1.7, 1.4], "range_without_RPBE": [0.6, 0.6, 0.4]}}, "from_the_gas": {"about": "Of an ideal gas that is trapped at every collision, and then either leaves or takes this step, on 15 sites a nm².", "collisions_per_site_and_s_at_10_Pa": [5100.0, 4700.0, 4300.0], "log10_chance_per_collision": {"rev-vdW-DF2": [0.0, 0.0, 0.0], "r²SCAN+rVV10": [0.0, 0.0, 0.0], "optB88-vdW": [0.0, 0.0, 0.0], "RPBE": [-7.4, -7.3, -7.2], "range": [7.4, 7.3, 7.2], "range_without_RPBE": [0.0, 0.0, 0.0]}}}, "in_rev-vdW-DF2": {"apart": {"Co(tmeda)Cl2*": "Co to 2 Si; Cl to 1 Co (×2)", "Co(tmeda)Cl*": "Co to 2 Co and 2 Si; Cl to 1 Co", "Cl*": "Cl to 1 Co and 1 Si"}, "along_the_path": {"before": {"eV_against_the_top_on_the_structures_mesh": -0.11, "parting_Co1–Cl26_Å": 2.26, "bonded": "Co to 2 Si; Cl to 1 Co (×2)"}, "top": {"eV_against_the_top_on_the_structures_mesh": 0.0, "parting_Co1–Cl26_Å": 2.5, "bonded": "Co to 2 Si; Cl to 1 Co and 1 Si (×2)"}, "after": {"eV_against_the_top_on_the_structures_mesh": -0.15, "parting_Co1–Cl26_Å": 3.52, "bonded": "Co to 2 Si; Cl to 1 Co and 1 Si (×2)"}}, "at_the_top": {"bonds_to_the_slab_Å": {"Co1–Si(s)": [2.28, 2.29], "Cl26–Co(s)": [2.39], "Cl26–Si(s)": [2.51], "Cl27–Co(s)": [2.36], "Cl27–Si(s)": [2.7]}, "own_bonds_Å": {"Co1–N6": 2.22, "C2–N6": 1.48, "N6–C7": 1.48, "N6–C11": 1.48, "C11–C14": 1.52, "Co1–N17": 2.23, "C14–N17": 1.48, "N17–C18": 1.48, "N17–C22": 1.48, "Co1–Cl26": 2.5, "Co1–Cl27": 2.45}, "bader_charge_e": -0.59, "bader_charges_e": {"Co1": 0.37, "C2": 0.29, "N6": -0.94, "C7": 0.3, "C11": 0.31, "C14": 0.31, "N17": -0.94, "C18": 0.29, "C22": 0.3, "Cl26": -0.57, "Cl27": -0.55}, "work_function_eV": {"clean": 5.1, "with_it": 3.8}, "d_band_centre_of_the_bonded_atoms_when_clean_eV": -1.15, "moment_of_the_cell_μB": 1.11, "largest_move_of_a_slab_atom_Å": 0.19, "wavenumbers_cm-1": "126i 46 61 66 77 95 106 112 128 134 170 184 189 200 204 227 238 244 271 273 274 301 320 376 378 443 445 458 485 573 762 786 915 939 987 990 1000 1022 1048 1079 1081 1101 1142 1165 1189 1222 1222 1266 1269 1332 1367 1386 1389 1410 1417 1421 1422 1424 1428 1438 1441 1449 1450 1454 1454 2881 2883 2885 2893 2896 2899 2946 2955 2981 2998 3002 3003 3045 3046 3061 3063", "structure_Å": "Co1 0.00 0.00 1.88; C2 0.30 -2.74 3.34; H3 -0.78 -2.82 3.13; H4 0.54 -3.33 4.25; H5 0.85 -3.17 2.49; N6 0.70 -1.33 3.51; C7 2.16 -1.33 3.75; H8 2.68 -1.68 2.85; H9 2.52 -0.32 3.98; H10 2.40 -2.01 4.60; C11 -0.01 -0.76 4.69; H12 -1.06 -1.09 4.63; H13 0.42 -1.17 5.63; C14 0.07 0.75 4.70; H15 -0.35 1.15 5.65; H16 1.11 1.08 4.65; N17 -0.65 1.33 3.54; C18 -0.24 2.74 3.37; H19 -0.80 3.18 2.52; H20 0.83 2.81 3.15; H21 -0.46 3.32 4.28; C22 -2.11 1.34 3.79; H23 -2.33 2.02 4.64; H24 -2.63 1.70 2.89; H25 -2.48 0.34 4.02; Cl26 2.22 1.14 1.79; Cl27 -2.17 -1.13 1.83; Si(s) -1.03 0.82 0.01; Si(s) 0.96 -0.98 0.03; Co(s) 3.22 -0.09 0.01; Si(s) 3.38 2.24 -0.14; Co(s) -3.29 -0.12 0.02; Si(s) -3.46 -2.45 -0.14"}}, "notes": ["Whatever has over nine atoms other than H is in a wider cell than the rest. Each energy is taken against its own cell's clean slab.", "In r²SCAN+rVV10 the top lies below the reactants or the products, so the barrier is only the rise to the higher of those."], "run_times": ["a search for a fragment's poses with the learned potential PET-MAD (147 atoms): 3,874 s on 16 vCPUs (Intel Xeon).", "a search for a step's saddles with the learned potential PET-MAD (147 atoms): 2,189 s on 16 vCPUs (Intel Xeon).", "rev-vdW-DF2 search for a saddle and its ends in our DFT code, with the learned potential PET-MAD choosing the steps, 2 runs (147 atoms): 1,307 to 9,260 s each on 16 vCPUs (Intel Xeon).", "rev-vdW-DF2 relaxation of a slab in our DFT code (120 atoms): 55 s on 16 vCPUs (AMD EPYC).", "rev-vdW-DF2 single point on a slab in our DFT code, with a search for lower electronic states, 3 runs (120 to 147 atoms): 70 to 497 s each on 16 vCPUs (AMD EPYC, Intel Xeon).", "r²SCAN+rVV10 single point on a slab in our DFT code, with a search for lower electronic states, 2 runs (120 to 147 atoms): 239 to 2,141 s each on 16 vCPUs (AMD EPYC, Intel Xeon).", "optB88-vdW single point on a slab in our DFT code, with a search for lower electronic states, 2 runs (120 to 147 atoms): 33 to 738 s each on 16 vCPUs (AMD EPYC, Intel Xeon).", "RPBE single point on a slab in our DFT code, with a search for lower electronic states, 2 runs (120 to 147 atoms): 49 to 314 s each on 16 vCPUs (AMD EPYC).", "searches for saddles and their ends with a learned potential, and not DFT (147 atoms): 23 s on one shared H100.", "rev-vdW-DF2 force constants of an adsorbate by finite differences in our DFT code, 5 runs (147 atoms): 1,749 to 3,486 s each on 16 vCPUs (AMD EPYC, Intel Xeon)."]}